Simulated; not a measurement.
{"formula": "Zr3N4", "space_group": "Pnma", "property": "point defect", "of": {"defect": "P on N's site", "site": ["N", "4c", 0.3567, 0.25, 0.4819]}, "method": {"name": "HSE06 supercell at one k-point, with the atoms held where r²SCAN left them after a search in PBEsol, and corrected for its size", "program": "VASP 6.6.1, with our DFT code for the band gap and the permittivities, and pydefect 0.10.1 for the correction", "known_error": "This sort of defect wasn't checked systematically, but donors' levels deeper than 0.1 eV were 0.3 eV from measured ones on average, and anion vacancies' 0.5 eV."}, "notes": ["An electron that might trap itself beside it wasn't sought. Only the nearest neighbours are listed, so longer bonds may be left out.", "The remaining notes are on the crystal's structure and ground state.", "The gap in r²SCAN is typically 20 to 30% too narrow, by our tests."], "structure": {"cell": {"a": 9.797, "b": 3.282, "c": 10.817}, "sites": [["Zr", "4c", 0.0691, 0.25, 0.1249], ["Zr", "4c", 0.1069, 0.25, 0.5935], ["Zr", "4c", 0.2308, 0.25, 0.8529], ["N", "4c", 0.006, 0.25, 0.7745], ["N", "4c", 0.2624, 0.25, 0.2151], ["N", "4c", 0.3567, 0.25, 0.4819], ["N", "4c", 0.397, 0.25, 0.9723]], "relaxed_in": "r²SCAN", "starting_structure": "a calculated one from the Materials Project"}, "values": {"host_band_gap_eV": 1.98, "stable_charges": [2, 0], "transition_levels": [{"charges": "+2/0", "above_valence_band_eV": 0.44, "below_conduction_band_eV": 1.54}]}, "ground_state": {"method": "r²SCAN", "program": "our DFT code", "energy_above_hull_meV_per_atom": 0, "magnetic_order": "none"}, "notes_on_the_results": {"notes": ["Charges from +2 to −2 were calculated, in a supercell of 84 atoms whose images lie 9.8 Å apart. There, at one mean-value k-point, away from Γ, VASP relaxed 16 defect structures with PBEsol, and then, with r²SCAN, the best at each charge that the defect held. A relaxation stops, often at its first step in the second functional, once it is predicted to gain under 4 meV more in the first or 8 meV in the second, and that gain is counted. One that runs out of steps may have up to 50 meV left. The size correction (after Kumagai and Oba) uses a static permittivity of 46 to 70 by axis. Of three sites it is on the one that is lowest at a charge of 0, by 0.57 and 2.09 eV in PBEsol. Its other charges were started only there, and on another site its levels may differ. Of the four sites that N has, only three were calculated.", "VASP then ran HSE06 on three of the defect's structures and on the perfect cell, with the atoms held. Those are the states that were stable in r²SCAN or might become so, and the hybrid hasn't tested any other charge. The valence-band top is the perfect cell's highest level, moved by r²SCAN's step from its k-point to the true top, and the gap of 2.0 eV is HSE06's by our DFT code.", "As the Fermi level rises through the gap, the defect's charge goes from +2 to 0. (+2/0) lies 0.44 eV above the valence-band top and 1.54 eV below the conduction-band bottom. It takes more than one electron at once (negative U), and there the charge +1 lies 0.32 eV higher. No negative state was found to be stable in the gap.", "Counting from the valence-band top, the study from r²SCAN's energies, in the same gap, has (+2/0) at 0.41 eV.", "At a charge of 0, it has 6 Zr at 2.53 to 2.66 Å and 2 N at 2.92 Å, where N had 6 Zr at 2.32 to 2.73 Å and 2 N at 2.98 Å. At a charge of +2, it has 1 N at 1.83 Å and 3 Zr at 2.47 to 2.57 Å, where N had 6 Zr at 2.32 to 2.73 Å (of which 3 Zr are now 2.66 to 2.89 Å away), and lies 0.5 Å off the site."]}, "run_times": {"this_property": ["Our DFT code, r²SCAN single point (28 atoms, 32 k-points): 14 s on 4 vCPUs (AMD EPYC).", "Our DFT code, HSE06 single point with band energies (28 atoms, 48 k-points, bands at 1 k-point): 4.0 min on 16 vCPUs (AMD EPYC).", "Our DFT code, r²SCAN single point with band energies (28 atoms, 81 k-points, bands at 4 k-points): 9 s on 16 vCPUs (AMD EPYC).", "Our DFT code, r²SCAN DFPT Γ-point phonons, permittivity and Born charges with their ground state (28 atoms, 84 k-points, further k-points of its own for the field's response): 3.0 min on 16 vCPUs (AMD EPYC).", "pydefect, finite-size charge corrections, 18 runs: 2 to 4 s each on 4 vCPUs (AMD EPYC), summing to 49 s.", "Its runs, timed or not, include those on the perfect crystal, and the semilocal search for the defect's structures."]}}